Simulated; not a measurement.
{"formula": "Rb2CdU2Te6", "space_group": "C2/m", "property": "altermagnetism and spin splitting", "method": {"name": "r²SCAN+rVV10", "program": "dft", "known_error": "Its classing of a given order agreed with a second analysis for all 137 antiferromagnets in our tests, so it is as sure as the calculated order and structure."}, "notes": ["These values belong to the calculated collinear order, which may well not be the real one, and another order would have others.", "The values leave out spin–orbit coupling.", "The remaining notes are on the crystal's structure and ground state.", "A partly filled 5f shell has several states in r²SCAN, and a calculation can end in one that is up to 0.1 eV per atom above the lowest, with another gap and another ranking of the magnetic orders.", "The moments on uranium are the spins alone, without the orbital moment, which opposes the spin and is usually as large or larger. The real moments on uranium, and their order, may be quite different, or they may vanish.", "r²SCAN+rVV10 can choose the wrong magnetic order, or give one to a crystal that really has none."], "caution": "The crystal's structure or ground state is in some doubt; see the notes after the results.", "values": {"is_altermagnet": false, "largest_spin_moment_within_a_sphere_μB": 2.24}, "structure": {"cell": {"a": 7.587, "b": 13.171, "c": 9.022, "beta": 106.06}, "sites": [["Rb", "4g", 0, 0.1662, 0], ["Cd", "2c", 0, 0, 0.5], ["U", "4h", 0, 0.333, 0.5], ["Te", "4i", 0.2751, 0, 0.2959], ["Te", "8j", 0.2345, 0.1659, 0.6996]], "relaxed_in": "r²SCAN+rVV10", "starting_structure": "a calculated one from the Alexandria database"}, "ground_state": {"method": "r²SCAN+rVV10", "program": "dft", "energy_above_hull_meV_per_atom": 63, "magnetic_order": "antiferromagnetic"}, "notes_on_the_results": {"notes": ["In the calculated order, spins are parallel out to 4.38 Å, and opposed in all of the U–U pairs at 4.40 Å. The real crystal's pattern can be another.", "It isn't an altermagnet, since a translation takes one spin's atoms to the other's, which makes the two spins' bands the same at every k-point. None of the orders that were searched is one.", "The remaining notes are on the crystal's structure and ground state.", "The ground state's band edges weren't searched for again with spin–orbit coupling, so its gap with that may be too wide.", "In r²SCAN+rVV10, a gap as narrow as this crystal's is often half the real one, or less."]}}